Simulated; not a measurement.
{"formula": "Na2RuO4", "space_group": "P2_1/c", "property": "refractive index and optical absorption", "method": {"name": "r²SCAN by independent particles, moved to HSE06's gap, without excitons, local fields, phonons or spin–orbit coupling", "program": "dft", "known_error": "We have no test on magnets, and in our tests on 54 other crystals with direct gaps over 1.2 eV, it missed the refractive index measured below the gap by 3% on average."}, "notes": ["The onsets share the error of HSE06's gap. In our one test on a magnet of a 4d or 5d metal HSE06's gap was about 2 eV wider than the measured one, and in 44 magnetic insulators of 3d metals it missed by 0.7 eV on average.", "The remaining notes are on the crystal's structure and ground state.", "r²SCAN can choose the wrong magnetic order, or give one to a crystal that really has none."], "caution": "Some of these results are doubtful; see the notes after them.", "structure": {"cell": {"a": 10.635, "b": 7.013, "c": 10.838, "beta": 119.37}, "sites": [["Na", "4e", 0.1489, 0.0823, 0.0795], ["Na", "4e", 0.1946, 0.5431, 0.0897], ["Na", "4e", 0.3125, 0.0153, 0.9132], ["Na", "4e", 0.3441, 0.5011, 0.899], ["Ru", "4e", 0.0003, 0.2432, 0.7514], ["Ru", "4e", 0.4983, 0.7265, 0.7514], ["O", "4e", 0.0176, 0.1448, 0.6115], ["O", "4e", 0.0211, 0.5082, 0.3423], ["O", "4e", 0.1605, 0.1877, 0.407], ["O", "4e", 0.1732, 0.7371, 0.2642], ["O", "4e", 0.3362, 0.2231, 0.7532], ["O", "4e", 0.3345, 0.6388, 0.6126], ["O", "4e", 0.4513, 0.525, 0.1503], ["O", "4e", 0.493, 0.6832, 0.4]], "relaxed_in": "r²SCAN", "starting_structure": "a measured one from the Crystallography Open Database"}, "values": {"refractive_index_at_long_wavelengths": 2.14, "electronic_permittivity": 4.59, "refractive_index_at_589_nm": 2.32, "refractive_index_at_589_nm_by_polarisation": {"at 18° from c": 2.2, "at 47° from a": 2.21, "along b": 2.52}, "birefringence_at_long_wavelengths": 0.139, "birefringence_at_589_nm": 0.31, "abbe_number": null, "onset_of_direct_absorption_at_1_per_μm_eV": 2.51, "onset_above_band_gap_eV": 0.06, "onset_of_direct_absorption_at_10_per_μm_eV": 2.76, "direct_absorption_at_589_nm_per_μm": 0, "efficiency_of_an_ideal_solar_cell_0.5_μm_thick_by_direct_absorption_percent": 10.7}, "ground_state": {"method": "r²SCAN", "program": "dft", "energy_above_hull_meV_per_atom": 0, "magnetic_order": "antiferromagnetic"}, "notes_on_the_results": {"notes": ["Every transition is moved up by 1.28 eV, which makes the least direct gap 2.45 eV, as in HSE06. That is also its band gap.", "The transition across r²SCAN's least direct gap, at Γ, is forbidden or nearly so: its Kane energy 2|p|²/m is under 0.01 eV. The first transition at that point whose mean Kane energy is 1 eV or more lies 1.31 eV higher.", "Some polarisation reaches 1 per μm at 2.47 eV, and at 2.66 eV all of them do, a spread of 0.18 eV. The first polarisation lies at 48° from c and the last along b, 90° apart.", "Up to 9 eV, the mean ε₂, smoothed by 0.1 eV, has peaks of 4.3 at 2.9 eV, 4.0 at 3.8 eV, 8.8 at 6.5 eV and 4.2 at 8.7 eV.", "The mean index rises by 0.2926 from 656 to 486 nm, for an Abbe number of 4.5, which doesn't count, since the crystal absorbs at or near those wavelengths.", "Sunlight (AM1.5G) offers 6.8 mA/cm² above the band gap of 2.45 eV, of which a film 500 nm thick on a mirror, with no reflection at its front, absorbs 5.4. With only the radiative loss of a perfect absorber with that gap, a film's efficiency would be 10.7%. That is as uncertain as the absorption near the edge.", "The shift exceeds the gap that it corrects, so the strength of the absorption near the edge is uncertain. Where that absorption is strong, the index is uncertain too, even at long wavelengths. In a magnet one shift for all transitions is crude, and those within an ion's own shell, which colour many such crystals, are missing.", "The remaining notes are on the crystal's structure and ground state.", "Learned potentials relaxed some other structures of this formula and put them higher, and DFT didn't calculate them, so one may still be lower.", "Without a U, the gap in r²SCAN of a compound with moments on an open d shell can be several times too narrow.", "The ground state leaves out spin–orbit coupling, which is strong on Ru, and can change or remove the moments, and with them the order and any gap."]}, "run_times": {"this_property": ["HSE06 single point with band energies (56 atoms, 12 k-points, bands at 6 k-points, spin-polarised): 2.5 min on 32 vCPUs (AMD EPYC).", "r²SCAN single point with independent-particle optics (56 atoms, 60 k-points, 428 bands, k·p interpolation between the k-points, spin-polarised): 5.6 min on 16 vCPUs (AMD EPYC).", "r²SCAN single point with independent-particle optics (56 atoms, 60 k-points, 1 k-point for the optics, 110 empty bands, spin-polarised): 4.8 min on 16 vCPUs (AMD EPYC).", "Together these used 4.1 vCPU-hours."]}}